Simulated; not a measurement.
{"formula": "K3CeBr7", "space_group": "Cm", "property": "relaxed structure and formation energy", "method": {"name": "r²SCAN+rVV10", "program": "dft", "known_error": "On compounds with a large volume per atom in our tests, it missed measured formation enthalpies by 0.06 eV per atom and volumes by 1.7% on average. Its competing phases and elements may have used any of our builds. Put on one zero, their energies agreed within 0.13 meV per atom in nine of ten, but about one magnetic run in fifty ended in another state."}, "notes": ["A learned potential took the relaxation's first steps, and DFT finished it. No distortion of lower symmetry was looked for, except any that an order of spins or orbitals brings, so the crystal may be unstable against one.", "The hull is built from a list of measured and predicted phases of these elements, in the same method. Most of those were relaxed by a learned potential and then loosely by DFT, which in a few left the potential's cell as it was.", "A label such as K1 counts that element's sites, in the structure's order.", "The formation energy is relative to bcc K, fcc Ce and solid Br₂.", "Our list of phases has no other structure of this formula, so none was compared.", "r²SCAN leaves the 4f electron of trivalent Ce at the Fermi level, which can make an insulator a metal. A partly filled 4f shell has several states in r²SCAN, and a calculation can end in one that is up to 0.1 eV per atom above the lowest."], "caution": "Some of these results are doubtful; see the notes after them.", "values": {"formation_energy_eV_per_atom": -1.857, "energy_above_hull_meV_per_atom": 58, "cohesive_energy_eV_per_atom": 3.45, "band_gap_eV": 0.6, "gap_is_direct": true, "least_direct_gap_eV": 0.6, "density_g_per_cm3": 3.48, "volume_Å3_per_atom": 35.39, "magnetic_order": "none", "dimensions_of_bonding": 3, "is_polar": true, "nearest_neighbours_Å": {"Ce–Br": 2.82, "K–Br": 3.14}, "neighbours": {"K1 and K2": "7 Br at 3.14 to 3.52 Å", "Ce": "7 Br at 2.82 to 3.01 Å", "Br1, Br2, Br3, Br4 and Br5": "1 Ce at 2.82 to 3.01 Å and 3 K at 3.14 to 3.52 Å"}, "lowest_mixture_of_other_formulas": [{"formula": "K2CeBr5", "space_group": "Pnma", "share_of_atoms": 0.727, "formation_energy_eV_per_atom": -2.126, "structure_is_from": "the Materials Project"}, {"formula": "KBr3", "space_group": "Pnma", "share_of_atoms": 0.182, "formation_energy_eV_per_atom": -1.036, "structure_is_by_analogy": true}, {"formula": "KBr", "space_group": "Fm-3m", "share_of_atoms": 0.091, "formation_energy_eV_per_atom": -1.979, "structure_is_from": "the Materials Project"}], "energy_above_that_mixture_meV_per_atom": 58}, "structure": {"cell": {"a": 11.169, "b": 10.112, "c": 8.549, "beta": 126.24}, "sites": [["K", "2a", 0, 0, 0], ["K", "4b", 0.0098, 0.2832, 0.6044], ["Ce", "2a", 0.5613, 0, 0.1585], ["Br", "2a", 0.3613, 0, 0.258], ["Br", "2a", 0.7068, 0, 0.9779], ["Br", "2a", 0.8708, 0, 0.5294], ["Br", "4b", 0.1233, 0.2388, 0.325], ["Br", "4b", 0.3618, 0.1773, 0.8448]], "relaxed_in": "r²SCAN+rVV10", "before_relaxation": {"source": "a calculated one from the Alexandria database", "space_group": "Cm", "cell": {"a": 11.476, "b": 10.562, "c": 8.642, "beta": 126.37}, "sites": [["K", "2a", 0, 0, 0], ["K", "4b", 0.0056, 0.2765, 0.5831], ["Ce", "2a", 0.5574, 0, 0.1381], ["Br", "2a", 0.3663, 0, 0.2465], ["Br", "2a", 0.6984, 0, 0.956], ["Br", "2a", 0.8669, 0, 0.5135], ["Br", "4b", 0.1247, 0.2481, 0.3064], ["Br", "4b", 0.3617, 0.1713, 0.8297]]}}, "notes_on_the_results": {"notes": ["With a gap as narrow as this crystal's, r²SCAN+rVV10 can put the wrong valley lowest, as it does in Ge.", "No moments survive from a start with parallel spins.", "The band gap is direct, at the zone-boundary point k = (0, 0, 0.5). Here k is in the reciprocal axes of the conventional cell.", "At its size, the gap in r²SCAN+rVV10 is typically 20 to 40% too narrow, by our tests, and can be under half the real one.", "Its Ce comes out tetravalent, with no moment, which is doubtful in a compound without N, O, F or Cl: in our tests Ce was trivalent in all 30 such compounds that had a gap and a measured structure, though most of their formulas ask for that. So the real crystal, if it exists, may have moments on Ce, and then a narrower gap or none, whatever the method's usual error."]}, "run_times": {"relaxation_and_ground_state": ["The learned potential PET-MAD, first guess at the structure, which DFT may not use (11 atoms): 17 s on 4 vCPUs (AMD EPYC).", "r²SCAN+rVV10 single point (11 atoms, 24 k-points, spin-polarised): 42 s on 4 vCPUs (Intel Xeon).", "r²SCAN+rVV10 single point (11 atoms, 128 k-points): 9 s on 16 vCPUs (Intel Xeon).", "r²SCAN+rVV10 relaxation, 2 runs (11 atoms): 13 s (100 k-points, 2 steps) and 22 s (60 k-points, 7 steps) on 16 vCPUs (Intel Xeon).", "r²SCAN+rVV10 single point with band energies, 2 runs (11 atoms, 60 k-points): 11 s (bands at 15 k-points) and 22 s (bands at 116 k-points) on 16 vCPUs (Intel Xeon).", "Together these used 24 vCPU-minutes."]}}